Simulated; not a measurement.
{"layers_of": "NH3", "formula": "H3N", "series": "Only the coverage changes.", "face": "C54-TiSi₂(111)", "about": "Part of a network of reactions for the thermal atomic layer deposition of TiSi2 on itself. The slab was cut from the crystal at rev-vdW-DF2's lattice (a = 4.805, b = 8.267, c = 8.541 Å), and is 6.9 Å thick, with its lowest 42% of atoms held and Si outermost. In rev-vdW-DF2 it had the lowest surface energy of 26 endings of 9 low-index faces that aren't polar, each in its smallest cell, at chemical potentials midway between those of the film's equilibria with its two neighbouring solids. In rev-vdW-DF2's tests of this slab with Cl, CO and an adatom, a finer k-mesh than the energies' moved an energy of adsorption by up to 0.01 eV (1.1%), a wider cell (where the site was the same) by 0.006 eV (0.5%), and more held layers by 0.04 eV (3.5%), where the percentages are of those energies' mean size. The film is taken to be this form of the crystal, though it may grow in another, or be amorphous.", "method": "Plane-wave PAW DFT in our DFT code. rev-vdW-DF2 made the structures and vibrations, from starts that learned potentials proposed, and r²SCAN+rVV10, optB88-vdW and RPBE are single points on those structures. optB88-vdW is close kin to rev-vdW-DF2, so their agreement shows little. RPBE has no dispersion, so it binds large fragments too weakly, to the slab and to each other. A star marks what is adsorbed. Energies are electronic, with no zero-point energy unless they say so. PET-MAD ran with D3 dispersion. The slab is Ti24Si48, with its lowest 30 atoms held, in a cell of 1.36 nm² by 22.5 Å, with a dipole correction. Its k-mesh is 2×2 shifted for structures and 3×3 for energies, which are extrapolated from a Gaussian smearing of 0.2 eV. Each energy had a search for lower electronic states. rev-vdW-DF2's also tested for a magnet, and the other methods have spin only where it found one. Each layer is the lowest that was found with every copy whole and touching the slab, and with no atom of the slab over about 1.8 Å from its site. It has to repeat with the cell, so an order that doesn't fit is missed. Copies may not come within bonding distance, of about 1.25 single bonds, except by metal, Si or B atoms, or as bare P. Nothing here tests a layer against breaking up, or against a compound of the film.", "known_errors": ["Against 9 binding energies of H, O and small molecules on Ru, Rh and Ir, derived from measurements, the mean absolute error was 0.33 eV (29% of the mean size) in rev-vdW-DF2, 0.49 (43%) in r²SCAN+rVV10, 0.33 (29%) in optB88-vdW and 0.29 (25%) in RPBE. In rev-vdW-DF2, all of them were too strong. RPBE's error is mostly that of NH₃ and two alkanes, which it binds too weakly or not at all. In rev-vdW-DF2, 7 differences between them of over 0.2 eV (0.61 on average) were 25% off, and 100% had the right sign. So rev-vdW-DF2 missed our pass mark (0.2 eV and 25%, with differences under 50% off and 85% right in sign). Trends between faces are barely tested. No measured case had a halogen, a precursor or a large ligand, or was on Mo or a compound.", "Against the 7 densest layers seen in vacuum on Ru and Rh, the mean absolute error was 0.10 of a layer (17% of the mean size) in rev-vdW-DF2, 0.14 (23%) in r²SCAN+rVV10, 0.10 (17%) in optB88-vdW and 0.08 (14%) in RPBE. Ours end where one more molecule binds by under 30 kT, partly at assumed temperatures, and Cl's and Br's were 56% and 31% too dense in rev-vdW-DF2, though slow sticking may limit the measured ones. Against 2 measured falls of binding with coverage on Ru, the mean absolute error was 0.18 eV (41% of the mean size) in rev-vdW-DF2, 0.15 (34%) in r²SCAN+rVV10, 0.18 (40%) in optB88-vdW and 0.07 (16%) in RPBE. So rev-vdW-DF2 met our pass mark (20% in the layers, and 0.2 eV and 50% in the falls). No measured case was of a large ligand, or on Mo or a compound.", "For 42 random fragments and faces, a search twice as long from another seed differed by 0.010 eV a copy on average over 216 counts (4% of their mean change with coverage), and 0.24 at worst, where no atom of the slab had moved by over 0.8 Å. Where one had, it was 0.037 eV a copy on average over 69 counts (11% of their mean change with coverage), and 0.23 at worst.", "In 54 random cases with no spin in the narrower cells, VASP's r²SCAN+rVV10 gave the changes in a copy's mean energy with coverage within 0.011 eV of this program's on average (2.4% of their mean size), and 0.05 eV at worst."], "search": "At each count the learned potential PET-MAD began 80 to 96 relaxations, of ordered and random arrangements and of changes to the lowest. Another learned potential also ranked the lowest, with short anneals. DFT relaxed up to 5 of each count, and a lower one may exist.", "reaction": "NH3(g) → NH3*", "how_to_read": "A further copy's energy is the mean for those added since the row before. Structures have z from the clean slab's highest atom, and leave out H. Distances between copies leave out H. Only the last listed copy vibrates, with everything else still, and it needn't be a typical one.", "clean_face_in_rev-vdW-DF2": {"sides_Å": [[11.89, 0.0], [-3.26, 11.46]], "repeats_of_its_smallest_cell": 6, "work_function_eV": 4.68, "highest_atoms_Å": "Si 5.89 2.70 -2.36; Si -0.05 2.70 -2.36; Si 8.77 6.52 -2.36; Si 2.82 6.52 -2.36; Si 5.70 10.34 -2.36; Si -0.24 10.34 -2.36; Ti 1.99 1.18 -1.77; Ti 7.94 1.18 -1.77; Ti 4.87 5.00 -1.77; Ti -1.08 5.00 -1.77; Ti 1.80 8.82 -1.77; Ti 7.74 8.82 -1.77; Ti 4.92 0.45 -1.00; Ti 10.87 0.45 -1.00; Ti 7.80 4.27 -1.00; Ti 1.86 4.27 -1.00; Ti 4.73 8.09 -1.00; Ti -1.21 8.09 -1.00; Si 3.81 2.75 -0.64; Si 9.75 2.75 -0.64; Si 6.68 6.57 -0.64; Si 0.74 6.57 -0.64; Si 3.61 10.39 -0.64; Si -2.33 10.39 -0.64; Si 6.14 2.61 0.00; Si 0.20 2.61 0.00; Si 9.02 6.43 0.00; Si 3.07 6.43 0.00; Si 5.95 10.25 0.00; Si 0.01 10.25 0.00"}, "layers": [{"copies": 1, "per_nm²": 0.7, "each_further_copy_eV": {"rev-vdW-DF2": -0.69, "r²SCAN+rVV10": -0.77, "optB88-vdW": -0.69, "RPBE": -0.24, "range": "0.53 eV, 89% of their mean size (0.08 eV without RPBE)", "signs": "agree"}, "in_rev-vdW-DF2": {"copies_by_their_bonds": {"N to 1 Ti": 1}, "bonds_to_the_slab_Å": {"N–Ti": "2.37"}, "mean_bader_charge_e": 0.04, "work_function_eV": 4.13, "largest_move_of_a_slab_atom_Å": 0.19, "the_last_copy's_wavenumbers_cm-1": "118 170 226 258 535 553 1167 1587 1588 3315 3422 3435", "structure_Å": "N 8.19 4.07 1.52"}}, {"copies": 4, "per_nm²": 2.9, "each_further_copy_eV": {"rev-vdW-DF2": -0.46, "r²SCAN+rVV10": -0.5, "optB88-vdW": -0.45, "RPBE": -0.03, "range": "0.47 eV, 131% of their mean size (0.05 eV without RPBE)", "signs": "too near zero to tell"}, "mean_of_all_copies_eV": {"rev-vdW-DF2": -0.52, "r²SCAN+rVV10": -0.57, "optB88-vdW": -0.51, "RPBE": -0.08}, "in_rev-vdW-DF2": {"copies_by_their_bonds": {"N to 1 Ti": 3, "N to 1 Si": 1}, "bonds_to_the_slab_Å": {"N–Si": "2.13", "N–Ti": "2.38 to 2.40"}, "to_the_nearest_other_copy_Å": "4.83 to 5.35", "mean_bader_charge_e": -0.01, "work_function_eV": 2.73, "largest_move_of_a_slab_atom_Å": 0.31, "the_last_copy_is_bonded": "N to 1 Ti", "the_last_copy's_wavenumbers_cm-1": "117 172 217 242 513 531 1111 1568 1572 3289 3411 3429", "structure_Å": "N 1.12 1.57 1.95; N 8.22 4.00 1.52; N 5.05 7.94 1.52; N -0.79 7.88 1.50"}}, {"copies": 6, "per_nm²": 4.4, "each_further_copy_eV": {"rev-vdW-DF2": -0.2, "r²SCAN+rVV10": -0.25, "optB88-vdW": -0.18, "RPBE": 0.34, "range": "0.59 eV, 243% of their mean size (0.07 eV without RPBE)", "signs": "differ, but only by RPBE's"}, "mean_of_all_copies_eV": {"rev-vdW-DF2": -0.41, "r²SCAN+rVV10": -0.46, "optB88-vdW": -0.4, "RPBE": 0.06}, "in_rev-vdW-DF2": {"copies_by_their_bonds": {"N to 1 Ti": 6}, "bonds_to_the_slab_Å": {"N–Ti": "2.43"}, "to_the_nearest_other_copy_Å": "4.78", "mean_bader_charge_e": -0.04, "work_function_eV": 2.55, "largest_move_of_a_slab_atom_Å": 0.15, "the_last_copy's_wavenumbers_cm-1": "119 161 209 228 492 521 1092 1557 1562 3267 3390 3415", "structure_Å": "N 5.34 0.24 1.51; N -0.79 7.88 1.51; N 8.22 4.06 1.51; N 5.15 7.88 1.51; N 2.28 4.06 1.51; N 11.29 0.24 1.51"}}, {"copies": 7, "per_nm²": 5.1, "mean_of_all_copies_eV": {"rev-vdW-DF2": -0.25, "r²SCAN+rVV10": -0.28, "optB88-vdW": -0.25, "RPBE": 0.26}, "in_rev-vdW-DF2": {"copies_by_their_bonds": {"N to 1 Ti": 6, "N to 1 Si": 1}, "bonds_to_the_slab_Å": {"N–Si": "2.09", "N–Ti": "2.37 to 2.54"}, "to_the_nearest_other_copy_Å": "3.03 to 4.39", "mean_bader_charge_e": -0.06, "work_function_eV": 2.5, "largest_move_of_a_slab_atom_Å": 1.18, "the_last_copy_is_bonded": "N to 1 Si", "the_last_copy's_wavenumbers_cm-1": "97 139 169 239 598 638 1138 1517 1559 3165 3285 3379", "structure_Å": "N -0.70 7.83 1.44; N 5.55 7.95 1.55; N 8.31 3.89 1.52; N 4.84 5.08 0.88; N 1.91 4.49 1.49; N 11.25 0.15 1.50; N 6.28 -1.00 1.74"}}, {"copies": 8, "per_nm²": 5.9, "mean_of_all_copies_eV": {"rev-vdW-DF2": -0.11, "r²SCAN+rVV10": -0.13, "optB88-vdW": -0.11, "RPBE": 0.44}, "in_rev-vdW-DF2": {"copies_by_their_bonds": {"N to 1 Ti": 7, "N to 1 Si": 1}, "bonds_to_the_slab_Å": {"N–Si": "2.09", "N–Ti": "2.39 to 2.48"}, "to_the_nearest_other_copy_Å": "2.97 to 4.37", "mean_bader_charge_e": -0.07, "work_function_eV": 2.48, "largest_move_of_a_slab_atom_Å": 1.23, "the_last_copy_is_bonded": "N to 1 Si", "the_last_copy's_wavenumbers_cm-1": "107 145 171 233 602 638 1145 1515 1562 3150 3289 3379", "structure_Å": "N -0.62 7.98 1.53; N 5.42 7.98 1.51; N 7.97 4.32 1.52; N 4.84 5.11 0.81; N 2.05 4.34 1.51; N 11.28 0.04 1.44; N -1.12 5.09 0.83; N 6.20 -0.97 1.77"}}], "denser_layers": "With 9 copies DFT's relaxations left no such layer: a copy rose out of contact with the slab (2 starts). Beyond 6 in the cell further copies are unbound against NH3(g) in every method, so those rows are forced packings. A real layer may saturate well before that, or take up more by rebuilding the face further.", "lower_structures": ["In rev-vdW-DF2, with 7 in the cell, a start in which a copy rose out of contact with the slab ended 0.23 eV a cell lower, so that layer is at best metastable."], "whether_the_methods_agree_on_further_copies": {"margin_eV": 0.05, "on_each_member's_sign": {"agree": 1, "disagree": 1, "too_close_to_tell": 1}, "on_each_pair's_order": {"agree": 3, "disagree": 0}}, "doubts": ["Some of these results are doubtful; see the notes after them."], "notes_on_the_results": {"doubts": ["With 7, 8 in the cell, atoms of the slab move by up to 1.2 Å, which the listed structures don't show. So those energies include a lifting of atoms or a rebuilding of the face, which wasn't searched for itself. They can lie several eV a cell above the lowest, so no further copy's energy is listed between such a row and the next."]}, "run_times": ["a search for a fragment's layers with the learned potential PET-MAD (120 atoms): 2,648 s on 16 vCPUs (AMD EPYC).", "anneals by molecular dynamics, and relaxations with a learned potential, and not DFT, 6 runs (76 to 108 atoms): 134 to 161 s each on one shared H100.", "relaxations with a learned potential, and not DFT, 6 runs (76 to 108 atoms): 1 to 5 s each on one shared H100.", "rev-vdW-DF2 relaxation of a slab in our DFT code, 22 runs (72 to 108 atoms): 25 to 336 s each on 16 vCPUs (AMD EPYC, Intel Xeon).", "rev-vdW-DF2 single point on a slab in our DFT code, with a search for lower electronic states, 7 runs (72 to 104 atoms): 15 to 282 s each on 16 vCPUs (AMD EPYC).", "r²SCAN+rVV10 single point on a slab in our DFT code, with a search for lower electronic states, 6 runs (72 to 104 atoms): 68 to 150 s each on 16 vCPUs (AMD EPYC).", "optB88-vdW single point on a slab in our DFT code, with a search for lower electronic states, 6 runs (72 to 104 atoms): 23 to 53 s each on 16 vCPUs (AMD EPYC).", "RPBE single point on a slab in our DFT code, with a search for lower electronic states, 6 runs (72 to 104 atoms): 26 to 45 s each on 16 vCPUs (AMD EPYC).", "rev-vdW-DF2 force constants of an adsorbate by finite differences in our DFT code, 5 runs (76 to 104 atoms): 282 to 360 s each on 16 vCPUs (AMD EPYC)."]}